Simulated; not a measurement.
{"material": "amorphous Ta₀.₉Be₀.₁O₂.₀₁N₀.₂₂ on monolayer WSe₂", "family": "amorphous insulators on monolayer channels", "design": {"channel": "WSe2", "host": "Ta", "guest": "Be", "share": 0.1, "nitrogen": 0.1}, "what": "one periodic stack of amorphous Ta₀.₉Be₀.₁O₂.₀₁N₀.₂₂ and monolayer WSe₂, with two interfaces", "formula": "Be4Ta35W12H8N9O82Se24", "method": "A stack is periodic, with one perfect trigonal prismatic sheet of 12 formula units between the two faces of a film of the insulator. The film was melted and quenched alone by the learned potential PET-MAD, with every mass set to 25 u, and four hydrogens on each face, which extra anions balance (two H₂O in an oxide). Restraints kept it within 21 Å, the anions apart, and each hydrogen on an anion near its face. That potential, with D3's dispersion, laid the sheet on the film and set the stack's height. Then r²SCAN+rVV10 relaxed its atoms for up to about eight steps at Γ, and r²SCAN at one other k-point lined up the sheet and the film's middle by the potentials at their atoms. The insulator's edges are medians over 6 cells of the glass alone, which PET-MAD quenched and r²SCAN relaxed. They are from PBE0 with 1/ε∞ of exact exchange, in one snapshot of PET-MAD's zero-point and 300 K vibrations. The sheet is cut from the 2H crystal, as r²SCAN+rVV10 relaxes that. Its edges are the free sheet's in HSE06, each moved as spin–orbit coupling moves r²SCAN's. The code is our DFT code, but for the crystal, the spin–orbit shifts and the glass's ε∞, which are VASP's.", "check_against_measurements": {"summary": "This method failed its check, against 20 barriers for holes by photoemission on MoS₂ and WS₂ of one or more layers. A change of insulator was 1.31 eV off (root mean square), where 0.5 was allowed and predicting no change gives 1.28. The values were 1.0 eV off, and the worst, one each of TiO₂ and ZnO, 2.5 eV. Three changes of channel on silica were 0.95 eV off, against 0.57. Six conduction edges by internal photoemission were from 0.4 eV too low to 1.4 eV too high. These figures are from before hydrogen was tethered to the anions in the melt. The channel's gap, which the barrier for electrons subtracts, is unchecked, as are the density, the permittivity and the bonds.", "properties": {}}, "caveats": ["The barriers rest on the dipoles of the film's faces, which the potential and the assumed amount of hydrogen set, and the standard errors leave that out. The potential feels no long-range field, and nothing keeps a film unpolarised. So a stack's barriers are for the film's middle, between faces whose own can differ by 2 eV. An insulator that is grown on a sheet may meet it quite differently, and its screening of the sheet's gap isn't included.", "A stack has a gap if r²SCAN gives it over 0.3 eV at its one k-point. The others are averaged in, and the mean is unsound if they are the majority.", "By our own rule, a cell is partly crystallised if its cations' strongest Bragg peak is over half a perfect crystal's. Glassy ones have 0.15 to 0.4 of it, and some lie between.", "The hybrid's gaps of these glasses can miss those of real films by about 2 eV either way. Silica's is 9.9 eV against a measured 8.9 (Afanas'ev and Stesmans, 2000).", "The quick quench leaves defects in some films, such as molecules of water, or silicon with under four anions."], "this_stack": {"electron_barrier_ev": 0.305, "hole_barrier_ev": 2.605, "r2scan_gap_at_one_k_point_ev": 1.794}, "mean_of_all_stacks": {"electron_barrier_ev": 0.131, "hole_barrier_ev": 2.779, "percent_with_a_gap": 100.0}, "partly_crystallised": false, "strongest_bragg_peak_of_the_cations": 0.219, "closest_pair_across_without_hydrogen": {"atoms": "Se–O", "angstrom": 3.17}, "hydrogens_on_no_anion": 0, "oxygens_with_two_or_more_hydrogens": 0, "quench_ps": 13.8, "structure_from_learned_potential": {"lattice_angstrom": [[11.424, 0.0, 0.0], [-5.712, 9.894, 0.0], [0.0, 0.0, 27.225]], "sites_fractional": [["W", 0.1574, 0.6742, 0.0622], ["Se", 0.8246, 0.3419, 0.0011], ["Se", 0.8241, 0.3403, 0.1235], ["W", 0.3247, 0.0091, 0.0616], ["Se", 0.9891, 0.6752, 0.0025], ["Se", 0.9913, 0.675, 0.1235], ["W", 0.1579, 0.1744, 0.062], ["Se", 0.822, 0.8391, 0.0023], ["Se", 0.8231, 0.8415, 0.1241], ["W", 0.3244, 0.5078, 0.0624], ["Se", 0.9903, 0.1734, 0.0012], ["Se", 0.9893, 0.1733, 0.1223], ["W", 0.4914, 0.8407, 0.0617], ["Se", 0.1576, 0.5078, 0.0012], ["Se", 0.1571, 0.5075, 0.1231], ["W", 0.4913, 0.3413, 0.0623], ["Se", 0.1561, 0.0068, 0.0013], ["Se", 0.1583, 0.0085, 0.1232], ["W", 0.6563, 0.6735, 0.0632], ["Se", 0.3246, 0.3412, 0.0011], ["Se", 0.3241, 0.3411, 0.1233], ["W", 0.8223, 0.0063, 0.0622], ["Se", 0.4912, 0.6733, 0.0011], ["Se", 0.4894, 0.6744, 0.1238], ["W", 0.6575, 0.1746, 0.062], ["Se", 0.3235, 0.8407, 0.0007], ["Se", 0.326, 0.8432, 0.1218], ["W", 0.8234, 0.507, 0.0629], ["Se", 0.4914, 0.1753, 0.0007], ["Se", 0.4911, 0.1742, 0.1231], ["W", 0.9897, 0.8415, 0.063], ["Se", 0.6581, 0.5082, 0.0014], ["Se", 0.6571, 0.507, 0.1241], ["W", 0.9905, 0.3412, 0.062], ["Se", 0.6575, 0.0077, 0.0007], ["Se", 0.6568, 0.0075, 0.1231], ["O", 0.7503, 0.4021, 0.8765], ["Ta", 0.5522, 0.7436, 0.4053], ["O", 0.3345, 0.9382, 0.8446], ["O", 0.7146, 0.4454, 0.2811], ["Ta", 0.0057, 0.9856, 0.8572], ["O", 0.9189, 0.0953, 0.8588], ["Ta", 0.3376, 0.0933, 0.8249], ["Ta", 0.1503, 0.28, 0.6465], ["O", 0.2339, 0.8093, 0.5205], ["O", 0.7558, 0.735, 0.7608], ["Ta", 0.6554, 0.7973, 0.7323], ["Ta", 0.0773, 0.8039, 0.5634], ["Ta", 0.1251, 0.1651, 0.377], ["Ta", 0.1183, 0.8434, 0.3872], ["O", 0.9929, 0.1091, 0.4275], ["O", 0.4001, 0.8746, 0.7454], ["O", 0.4076, 0.9219, 0.4538], ["Ta", 0.8142, 0.0871, 0.4368], ["Ta", 0.6501, 0.249, 0.8252], ["O", 0.8727, 0.4185, 0.3563], ["Ta", 0.7316, 0.3148, 0.3134], ["Ta", 0.8218, 0.5765, 0.6425], ["O", 0.1481, 0.4636, 0.3818], ["O", 0.0826, 0.5492, 0.4752], ["O", 0.9555, 0.8706, 0.9059], ["Ta", 0.7618, 0.5932, 0.4117], ["O", 0.1953, 0.099, 0.8622], ["O", 0.1925, 0.9567, 0.4507], ["O", 0.4832, 0.8578, 0.3752], ["O", 0.9697, 0.6939, 0.5159], ["O", 0.6628, 0.3757, 0.7674], ["O", 0.3665, 0.3129, 0.7526], ["Ta", 0.6386, 0.9859, 0.5611], ["Ta", 0.5212, 0.5671, 0.6404], ["Ta", 0.117, 0.6273, 0.2774], ["O", 0.24, 0.3216, 0.3342], ["O", 0.9498, 0.5738, 0.2419], ["O", 0.9446, 0.7614, 0.4116], ["O", 0.4511, 0.6504, 0.6042], ["O", 0.9014, 0.5947, 0.8016], ["O", 0.8658, 0.5179, 0.4423], ["Ta", 0.2668, 0.7114, 0.4698], ["O", 0.9082, 0.4437, 0.5391], ["O", 0.9822, 0.8861, 0.8013], ["O", 0.7582, 0.1788, 0.583], ["Be", 0.8003, 0.5044, 0.7598], ["O", 0.6237, 0.8939, 0.7811], ["O", 0.2806, 0.2454, 0.4189], ["O", 0.8516, 0.4146, 0.6479], ["O", 0.7693, 0.9538, 0.5946], ["O", 0.2756, 0.5882, 0.53], ["O", 0.0649, 0.3558, 0.6098], ["N", 0.1869, 0.7209, 0.407], ["O", 0.2422, 0.0432, 0.762], ["N", 0.8634, 0.3209, 0.8068], ["O", 0.4226, 0.1248, 0.6842], ["Ta", 0.9492, 0.7652, 0.7437], ["Ta", 0.4549, 0.336, 0.4479], ["Ta", 0.4122, 0.0365, 0.6098], ["Ta", 0.4942, 0.0404, 0.3902], ["O", 0.6652, 0.6714, 0.4362], ["O", 0.1266, 0.7879, 0.7388], ["O", 0.0932, 0.4511, 0.2861], ["O", 0.9174, 0.2906, 0.4371], ["O", 0.9753, 0.8864, 0.5784], ["O", 0.6842, 0.113, 0.4014], ["O", 0.9666, 0.8669, 0.6888], ["O", 0.1223, 0.0102, 0.3578], ["Be", 0.3196, 0.791, 0.3617], ["O", 0.4284, 0.7774, 0.8479], ["Ta", 0.2814, 0.5012, 0.3249], ["Ta", 0.4991, 0.2883, 0.7245], ["Ta", 0.4442, 0.6158, 0.5268], ["N", 0.0425, 0.7233, 0.3195], ["N", 0.8474, 0.5906, 0.7117], ["O", 0.4528, 0.6042, 0.3579], ["Ta", 0.495, 0.9378, 0.8095], ["Ta", 0.0026, 0.462, 0.4132], ["Ta", 0.9578, 0.2051, 0.27], ["O", 0.2646, 0.8985, 0.6512], ["O", 0.6286, 0.3999, 0.4905], ["O", 0.9832, 0.169, 0.3344], ["N", 0.052, 0.6489, 0.8916], ["O", 0.4302, 0.4686, 0.4798], ["O", 0.3214, 0.9371, 0.3574], ["Be", 0.9431, 0.5508, 0.4965], ["O", 0.3917, 0.2154, 0.511], ["O", 0.5071, 0.6443, 0.7023], ["O", 0.7485, 0.0563, 0.4999], ["O", 0.0381, 0.4119, 0.8805], ["O", 0.5622, 0.8104, 0.5351], ["O", 0.5902, 0.4222, 0.3988], ["O", 0.7179, 0.4669, 0.5864], ["N", 0.4312, 0.6957, 0.4577], ["O", 0.808, 0.2433, 0.2705], ["O", 0.7697, 0.6324, 0.3446], ["Be", 0.226, 0.3118, 0.7573], ["O", 0.2757, 0.6827, 0.3198], ["O", 0.4596, 0.1512, 0.4352], ["O", 0.1431, 0.3049, 0.7118], ["O", 0.348, 0.5164, 0.2602], ["O", 0.6342, 0.0826, 0.8477], ["O", 0.2266, 0.7282, 0.2238], ["O", 0.8825, 0.0422, 0.2443], ["Ta", 0.5572, 0.366, 0.5528], ["N", 0.4988, 0.1274, 0.7792], ["O", 0.5636, 0.1774, 0.3362], ["Ta", 0.3408, 0.0224, 0.4932], ["O", 0.509, 0.4982, 0.5665], ["O", 0.8599, 0.7825, 0.2506], ["Ta", 0.9895, 0.276, 0.8349], ["O", 0.0009, 0.6828, 0.6166], ["O", 0.3375, 0.3798, 0.6382], ["O", 0.255, 0.9958, 0.5648], ["Ta", 0.9235, 0.4925, 0.8516], ["O", 0.5307, 0.9701, 0.6218], ["O", 0.04, 0.0952, 0.6371], ["N", 0.4923, 0.2443, 0.8598], ["O", 0.1465, 0.3104, 0.8033], ["O", 0.5745, 0.4237, 0.6776], ["O", 0.7693, 0.9266, 0.6895], ["O", 0.1175, 0.2828, 0.2278], ["N", 0.7272, 0.6891, 0.6352], ["O", 0.4885, 0.0309, 0.5411], ["Ta", 0.897, 0.3499, 0.5934], ["Ta", 0.8704, 0.9, 0.632], ["Ta", 0.8695, 0.6486, 0.2855], ["O", 0.7241, 0.9107, 0.4098], ["Ta", 0.2926, 0.939, 0.7198], ["O", 0.5021, 0.223, 0.5999], ["H", 0.8664, 0.8719, 0.248], ["H", 0.186, 0.7368, 0.194], ["H", 0.2858, 0.4515, 0.2365], ["H", 0.1258, 0.217, 0.2083], ["H", 0.4971, 0.3002, 0.8894], ["H", 0.3489, 0.7499, 0.8676], ["H", 0.1135, 0.6465, 0.9178], ["H", 0.0463, 0.7347, 0.8946]]}, "structure_after_r2scan": {"lattice_angstrom": [[11.424, 0.0, 0.0], [-5.712, 9.894, 0.0], [0.0, 0.0, 27.225]], "sites_fractional": [["W", 0.1251, 0.7198, 0.0656], ["Se", 0.7927, 0.3878, 0.0039], ["Se", 0.7926, 0.3864, 0.127], ["W", 0.2928, 0.0552, 0.0655], ["Se", 0.9584, 0.7207, 0.0049], ["Se", 0.9593, 0.7205, 0.1275], ["W", 0.126, 0.2211, 0.0657], ["Se", 0.7929, 0.8864, 0.004], ["Se", 0.7925, 0.8874, 0.1272], ["W", 0.2933, 0.554, 0.0658], ["Se", 0.9592, 0.22, 0.0038], ["Se", 0.9575, 0.2202, 0.1263], ["W", 0.4599, 0.8869, 0.0653], ["Se", 0.1268, 0.5538, 0.0045], ["Se", 0.1248, 0.5519, 0.1266], ["W", 0.4595, 0.3872, 0.0657], ["Se", 0.1258, 0.0545, 0.0045], ["Se", 0.1259, 0.0544, 0.1271], ["W", 0.6263, 0.7208, 0.0657], ["Se", 0.2929, 0.3873, 0.0043], ["Se", 0.2928, 0.3872, 0.1272], ["W", 0.7921, 0.0529, 0.0651], ["Se", 0.4597, 0.7202, 0.0041], ["Se", 0.4596, 0.7208, 0.1272], ["W", 0.6263, 0.2205, 0.0653], ["Se", 0.2921, 0.8873, 0.0042], ["Se", 0.2932, 0.8883, 0.126], ["W", 0.7927, 0.5536, 0.066], ["Se", 0.4595, 0.221, 0.004], ["Se", 0.4602, 0.2208, 0.1269], ["W", 0.959, 0.8874, 0.0659], ["Se", 0.6264, 0.5539, 0.0045], ["Se", 0.626, 0.5539, 0.1272], ["W", 0.9585, 0.3867, 0.0651], ["Se", 0.6259, 0.0535, 0.0037], ["Se", 0.6262, 0.0537, 0.1267], ["O", 0.7635, 0.3988, 0.8724], ["Ta", 0.5523, 0.7198, 0.4026], ["O", 0.351, 0.9428, 0.8342], ["O", 0.716, 0.4155, 0.2885], ["Ta", 0.0303, 0.9944, 0.8544], ["O", 0.9599, 0.1183, 0.8561], ["Ta", 0.3571, 0.0988, 0.814], ["Ta", 0.1598, 0.2651, 0.6496], ["O", 0.2696, 0.8077, 0.5243], ["O", 0.7747, 0.7472, 0.756], ["Ta", 0.6727, 0.7997, 0.7226], ["Ta", 0.1168, 0.7994, 0.5715], ["Ta", 0.1191, 0.1399, 0.3818], ["Ta", 0.1117, 0.8162, 0.3873], ["O", 0.9962, 0.0857, 0.4358], ["O", 0.4092, 0.8748, 0.7342], ["O", 0.4182, 0.9079, 0.4508], ["Ta", 0.8214, 0.0717, 0.4255], ["Ta", 0.6741, 0.2472, 0.8204], ["O", 0.8678, 0.4053, 0.3647], ["Ta", 0.7199, 0.283, 0.325], ["Ta", 0.8362, 0.5706, 0.6415], ["O", 0.1479, 0.4442, 0.3844], ["O", 0.0976, 0.528, 0.4787], ["O", 0.9882, 0.894, 0.9068], ["Ta", 0.762, 0.5648, 0.4214], ["O", 0.2201, 0.11, 0.8515], ["O", 0.2015, 0.9419, 0.4519], ["O", 0.4837, 0.8356, 0.3733], ["O", 0.0122, 0.6822, 0.5248], ["O", 0.682, 0.3708, 0.7624], ["O", 0.3896, 0.2906, 0.7563], ["Ta", 0.6553, 0.9765, 0.552], ["Ta", 0.5342, 0.558, 0.6393], ["Ta", 0.1165, 0.6145, 0.2772], ["O", 0.2058, 0.2852, 0.3344], ["O", 0.9489, 0.5591, 0.2451], ["O", 0.9449, 0.7372, 0.4174], ["O", 0.4725, 0.645, 0.601], ["O", 0.9157, 0.5952, 0.7996], ["O", 0.8822, 0.5065, 0.4523], ["Ta", 0.274, 0.6963, 0.4714], ["O", 0.9305, 0.428, 0.5462], ["O", 0.0019, 0.8833, 0.8005], ["O", 0.7858, 0.1583, 0.5821], ["Be", 0.8147, 0.5046, 0.7586], ["O", 0.6372, 0.8992, 0.7682], ["O", 0.2836, 0.2273, 0.4177], ["O", 0.8242, 0.389, 0.6479], ["O", 0.7885, 0.9333, 0.5809], ["O", 0.287, 0.5727, 0.5324], ["O", 0.067, 0.3547, 0.6296], ["N", 0.1886, 0.7018, 0.41], ["O", 0.2597, 0.0293, 0.7498], ["N", 0.8884, 0.3273, 0.8067], ["O", 0.4374, 0.1105, 0.6754], ["Ta", 0.9617, 0.7658, 0.7416], ["Ta", 0.4588, 0.3213, 0.4448], ["Ta", 0.4404, 0.0376, 0.6031], ["Ta", 0.4931, 0.0174, 0.3862], ["O", 0.6646, 0.6527, 0.4369], ["O", 0.1304, 0.7654, 0.7314], ["O", 0.0933, 0.4386, 0.2876], ["O", 0.9174, 0.271, 0.4379], ["O", 0.0044, 0.8727, 0.58], ["O", 0.6951, 0.11, 0.386], ["O", 0.9849, 0.8669, 0.6861], ["O", 0.1137, 0.985, 0.3608], ["Be", 0.3182, 0.7672, 0.3632], ["O", 0.4353, 0.7733, 0.8339], ["Ta", 0.2676, 0.4758, 0.325], ["Ta", 0.5181, 0.2716, 0.7198], ["Ta", 0.4531, 0.6004, 0.5249], ["N", 0.0407, 0.7014, 0.3238], ["N", 0.8542, 0.5905, 0.7108], ["O", 0.4434, 0.5757, 0.3584], ["Ta", 0.5086, 0.9393, 0.7988], ["Ta", 0.0053, 0.4456, 0.4169], ["Ta", 0.9271, 0.1535, 0.2827], ["O", 0.2699, 0.882, 0.6362], ["O", 0.6492, 0.4293, 0.4835], ["O", 0.9477, 0.1317, 0.3514], ["N", 0.0434, 0.6547, 0.8966], ["O", 0.4291, 0.4497, 0.4775], ["O", 0.3167, 0.911, 0.3576], ["Be", 0.9681, 0.5375, 0.5038], ["O", 0.4235, 0.2163, 0.5072], ["O", 0.5187, 0.638, 0.6996], ["O", 0.7416, 0.0399, 0.4878], ["O", 0.0693, 0.4376, 0.8774], ["O", 0.5687, 0.7976, 0.5303], ["O", 0.5969, 0.3978, 0.3958], ["O", 0.7469, 0.485, 0.5778], ["N", 0.4319, 0.6764, 0.456], ["O", 0.7959, 0.2127, 0.2812], ["O", 0.7748, 0.6075, 0.353], ["Be", 0.2518, 0.2998, 0.7592], ["O", 0.273, 0.6585, 0.3222], ["O", 0.4692, 0.1369, 0.4322], ["O", 0.1546, 0.2458, 0.7154], ["O", 0.3391, 0.4779, 0.2619], ["O", 0.6471, 0.075, 0.8404], ["O", 0.2378, 0.726, 0.2286], ["O", 0.8385, 0.9855, 0.2638], ["Ta", 0.5862, 0.3703, 0.5478], ["N", 0.5257, 0.128, 0.7715], ["O", 0.5365, 0.1523, 0.3345], ["Ta", 0.3558, 0.0127, 0.4895], ["O", 0.5129, 0.4779, 0.5656], ["O", 0.8313, 0.7407, 0.2574], ["Ta", 0.0276, 0.2984, 0.8331], ["O", 0.0201, 0.6665, 0.6224], ["O", 0.3443, 0.3756, 0.6394], ["O", 0.2822, 0.0035, 0.5599], ["Ta", 0.9401, 0.5003, 0.8523], ["O", 0.5464, 0.9576, 0.6142], ["O", 0.0481, 0.089, 0.628], ["N", 0.5123, 0.2358, 0.8533], ["O", 0.1854, 0.3403, 0.7999], ["O", 0.5842, 0.4111, 0.6735], ["O", 0.7876, 0.9303, 0.6792], ["O", 0.0757, 0.2188, 0.2374], ["N", 0.7388, 0.6806, 0.6341], ["O", 0.5173, 0.0366, 0.5347], ["Ta", 0.9027, 0.3317, 0.6008], ["Ta", 0.888, 0.8973, 0.6253], ["Ta", 0.8569, 0.6161, 0.2919], ["O", 0.7239, 0.8908, 0.4023], ["Ta", 0.2861, 0.9135, 0.7073], ["O", 0.5432, 0.2272, 0.5939], ["H", 0.8282, 0.8255, 0.2597], ["H", 0.2303, 0.7771, 0.2018], ["H", 0.2838, 0.414, 0.2369], ["H", 0.076, 0.1553, 0.214], ["H", 0.5154, 0.2906, 0.883], ["H", 0.3566, 0.7411, 0.8545], ["H", 0.1228, 0.6714, 0.9179], ["H", 0.0225, 0.7313, 0.9008]]}, "definitions": "The barrier for holes is the channel's valence edge less the insulator's, and that for electrons is the insulator's conduction edge less the channel's. By our own rule, the glass's valence edge passes over one filled level for every 20 anions, which in oxides usually puts it 0.2 to 0.7 eV under the highest, and with nitrogen can put it further. Its conduction edge passes over up to as many empty levels that are spread over fewer than ten atoms.", "run_times": ["r²SCAN and HSE06 on the channel in our DFT code, 2 runs (3 to 12 atoms): 24 to 45 s each on 16 vCPUs (AMD EPYC, Intel Xeon).", "melt, quench and vibrations of the glass with PET-MAD, 6 runs (97 atoms): 979 to 2,559 s each on 4 vCPUs (AMD EPYC, Intel Xeon).", "r²SCAN relaxation of the glass in our DFT code, 6 runs (97 atoms): 176 to 738 s each on 16 vCPUs (AMD EPYC, Intel Xeon).", "levels of the glass in our DFT code, once with HSE06 and twice with dielectric-dependent PBE0, 6 runs (97 atoms): 195 to 451 s each on 16 vCPUs (AMD EPYC).", "melt and quench of the film with PET-MAD, 16 runs (138 atoms): 1,253 to 2,501 s each on 4 vCPUs (AMD EPYC, Intel Xeon).", "relaxation of the sheet on the film with PET-MAD and D3, 16 runs (174 atoms): 424 to 708 s each on 4 vCPUs (AMD EPYC, Intel Xeon).", "r²SCAN+rVV10 relaxation of the stack in our DFT code, 16 runs (174 atoms): 92 to 639 s each on 16 vCPUs (AMD EPYC, Intel Xeon)."]}